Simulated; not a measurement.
{"formula": "ZrP2O7", "space_group": "Pa-3", "property": "elastic stiffness", "method": {"name": "r²SCAN, from the stresses under strains of about 1% with the atoms relaxed, at 0 K", "program": "dft", "known_error": "In our tests of r²SCAN on semiconductors and insulators without moments, the bulk modulus was typically 6% from the measured one (167 crystals), and the shear modulus 4%, mostly too high (57)."}, "notes": ["The constants are the independent ones, in Voigt's notation.", "The first three moduli are a polycrystal's, as Hill's means of Reuss's and Voigt's bounds, and they give the sound speeds and the Debye temperature. The hydrostatic bulk modulus is a single crystal's, in the limit of zero pressure. The minimum conductivity is Cahill's estimate of what vibrations alone would carry in the same solid fully disordered, at high temperature, and isn't the crystal's.", "An elastically stable crystal can still have unstable vibrations.", "The remaining notes are on the crystal's structure and ground state.", "A real form can lie above another if it is made at high pressure or temperature. DFT can also misrank two forms, as r²SCAN puts rutile above anatase, and hcp Co above bcc.", "The gap in r²SCAN is typically 20 to 30% too narrow, by our tests."], "values": {"bulk_modulus_GPa": 137, "shear_modulus_GPa": 51.1, "young_modulus_GPa": 136, "poisson_ratio": 0.33, "elastically_stable": true, "elastic_constants_GPa": {"C11": 238, "C12": 86.0, "C44": 39.1}, "density_g_per_cm3": 2.9, "hydrostatic_bulk_modulus_GPa": 137, "bulk_modulus_bounds_GPa": [137, 137], "shear_modulus_bounds_GPa": [48.4, 53.8], "universal_anisotropy_index": 0.55, "bulk_over_shear_modulus": 2.67, "young_moduli_along_x_y_z_GPa": [192, 192, 192], "linear_compressibilities_along_x_y_z_per_TPa": [2.44, 2.44, 2.44], "longitudinal_sound_speed_km_per_s": 8.4, "transverse_sound_speed_km_per_s": 4.2, "mean_sound_speed_km_per_s": 4.71, "debye_temperature_K": 566, "minimum_lattice_thermal_conductivity_W_per_m_K": 1.5}, "measured": ["Measured: Young's modulus 87 GPa (ceramic, about 96% dense, pressureless sintered).", "Measured: bulk modulus 39 GPa.", "Measured: density 3.135 g/cm³ (cubic).", "Measured: density 3.195 g/cm³ (X-ray).", "Measured: shear modulus 35 GPa (ceramic, about 96% dense, pressureless sintered)."], "structure": {"cell": {"a": 8.469}, "sites": [["Zr", "4a", 0, 0, 0], ["P", "8c", 0.3927, 0.3927, 0.3927], ["O", "4b", 0.5, 0.5, 0.5], ["O", "24d", 0.0572, 0.724, 0.4216]], "relaxed_in": "r²SCAN", "starting_structure": "a calculated one from the Materials Project"}, "ground_state": {"method": "r²SCAN", "program": "dft", "energy_above_hull_meV_per_atom": 18, "magnetic_order": "none"}, "notes_on_the_results": {"notes": ["The remaining notes are on the crystal's structure and ground state.", "The crystal lies 18 meV per atom above another structure of this formula, one built by analogy with a form of HfP₂O₇, in space group P2_1/c."]}, "run_times": {"this_property": ["r²SCAN relaxation in a fixed cell for the elastic constants, 3 runs (40 atoms, 32 k-points): from 22 s (3 steps) to 69 s (5 steps) on 16 vCPUs (AMD EPYC), summing to 2.5 min."]}}